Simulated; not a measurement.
{"formula": "Na4AlCr3O8", "space_group": "R-3m", "property": "magnetic ground state among collinear orders", "method": {"name": "r²SCAN+U (U = 1 eV on Cr)", "program": "dft", "known_error": "On oxides and halides with a U in our tests, it told rightly whether a magnet has a net moment or is an antiferromagnet in 158 of 184, missed measured ordered moments by 0.3 μB on average, and gave an order to 10 of 11 that really have none. Its competing phases and elements may have used any of our builds. Put on one zero, their energies agreed within 0.13 meV per atom in nine of ten, but about one magnetic run in fifty ended in another state."}, "notes": ["The moments are spins alone, and a site's is that within a sphere whose radius is about 0.4 of its atom's shortest bond.", "In our tests on oxides, the gap in r²SCAN with a U missed measured ones by 0.5 eV on average, and was about as often too wide as too narrow."], "caution": "Some of these results are doubtful; see the notes after them.", "values": {"magnetic_order": "antiferromagnetic", "kind_of_order_is_decided_in_this_method": false, "net_moment_μB_per_formula_unit": 0.0, "site_moments_μB": {"Cr": [2.44, -2.44]}, "list_of_orders": [{"order": "the ground state's order (spins opposed in 2/3 of the Cr–Cr pairs at 2.96 Å, 1/3 at 5.13 Å and 1/3 at 5.55 Å)", "energy_meV_per_magnetic_atom": -15.2}, {"order": "spins opposed in 2/3 of the Cr–Cr pairs at 2.96 Å, 1/3 at 5.13 Å and 2/3 at 5.55 Å", "energy_meV_per_magnetic_atom": -15.2}, {"order": "spins opposed in 2/3 of the Cr–Cr pairs at 2.96 Å, 2/3 at 5.13 Å and 1/3 at 5.55 Å", "energy_meV_per_magnetic_atom": -14.0}, {"order": "spins opposed in 2/3 of the Cr–Cr pairs at 2.96 Å, 2/3 at 5.13 Å and 2/3 at 5.55 Å", "energy_meV_per_magnetic_atom": -13.8}, {"order": "parallel spins", "energy_meV_per_magnetic_atom": 0}]}, "structure": {"cell": {"a": 5.905, "c": 15.869}, "sites": [["Na", "3a", 0, 0, 0], ["Na", "9e", 0.5, 0, 0], ["Al", "3b", 0, 0, 0.5], ["Cr", "9d", 0.5, 0, 0.5], ["O", "6c", 0, 0, 0.2333], ["O", "18h", 0.1615, 0.8385, 0.565]], "relaxed_in": "r²SCAN+U (U = 1 eV on Cr)", "starting_structure": "a calculated one from the Alexandria database"}, "ground_state": {"method": "r²SCAN+U", "program": "dft", "energy_above_hull_meV_per_atom": 10}, "notes_on_the_results": {"notes": ["By their coarse meshes of k-points, the list's energies can be several meV off.", "The magnetic order is undecided, since the lowest states are too close to rank with confidence. One of them has a net moment of 3.0 μB per formula unit, and the values are for another. Spins are opposed in 2/3 of the Cr–Cr pairs at 2.95 Å. The spins form (110) layers 1.5 Å apart, two up and two down.", "This is the lowest state found from eight collinear starts. The list's distances and energies, per Cr, are from rougher runs with fewer k-points, on the structure relaxed from parallel spins. With the two compared states relaxed and with the full k-points, this state lies 18.8 meV per Cr below parallel spins. The list leaves out further states, from −8.6 up.", "In its magnetic order, a distortion shifts atoms by up to 0.01 Å, which is averaged out in the structure that is given."]}}